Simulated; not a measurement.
{"formula": "Na2ZnB2O5", "space_group": "C2/c", "property": "effective masses", "method": {"name": "r²SCAN without spin–orbit coupling or phonons, as the bare bands' conductivity masses, averaged over each edge's carriers at 300 K", "program": "The DFT code and BoltzTraP2 26.3.1", "known_error": "We have no test on bands as narrow as its holes', whose masses depend strongly on the functional, and whose real carriers often hop as small polarons, while in our tests the electrons' masses of 12 semiconductors were 8% off HSE06's."}, "notes": ["A carrier's mass is the harmonic mean over directions.", "The distance to the next band is the least at one k-point, among the states within 0.1 eV of the edge.", "Coordinates of k are in the reciprocal axes of the conventional cell.", "The remaining notes are on the crystal's structure and ground state.", "The gap in r²SCAN is typically 20 to 30% too narrow, by our tests."], "values": {"electron_mass_mₑ": 0.53, "electron_masses_by_direction_mₑ": {"at 7° from [101]": 0.45, "along b": 0.56, "at 19° from [10−1]": 0.59}, "electron_density_of_states_mass_mₑ": 0.52, "effective_density_of_conduction_states_at_300_K_per_cm3": 9.5e+18, "conduction_bottom_at": "Γ", "distance_to_the_next_conduction_band_eV": 1.81, "hole_mass_mₑ": 3.7, "hole_masses_by_direction_mₑ": {"along b": 1.7, "at 24° from a": 7.1, "at 3° from [101]": 14}, "hole_density_of_states_mass_mₑ": 7.1, "effective_density_of_valence_states_at_300_K_per_cm3": 4.8e+20, "valence_top_at": "near k = (0.25, 0, 0.08)", "distance_to_the_next_valence_band_eV": 0.0}, "structure": {"cell": {"a": 5.892, "b": 8.914, "c": 9.309, "beta": 96.92}, "sites": [["Na", "8f", 0.0128, 0.2106, 0.0693], ["Zn", "4e", 0, 0.7829, 0.25], ["B", "8f", 0.1609, 0.5011, 0.6659], ["O", "4e", 0, 0.4346, 0.25], ["O", "8f", 0.1712, 0.3518, 0.6409], ["O", "8f", 0.1958, 0.1, 0.8898]], "relaxed_in": "r²SCAN", "starting_structure": "a calculated one from the Open Quantum Materials Database"}, "ground_state": {"method": "r²SCAN", "program": "dft", "energy_above_hull_meV_per_atom": 16, "magnetic_order": "none"}, "run_times": {"this_property": ["r²SCAN single point with band energies, 5 runs (20 atoms, 45 k-points): from 8 s (bands at 78 k-points) to 23 s (bands at 320 k-points) on 16 vCPUs, summing to 82 s.", "r²SCAN single point with band energies (20 atoms, 45 k-points, bands at 1 k-point): 10 s on 4 vCPUs (Intel Xeon).", "BoltzTraP2, band interpolation and Boltzmann transport (20 atoms, 5 bands, 590 irreducible k-points): 9 s on 4 vCPUs (AMD EPYC).", "Together these used 23 vCPU-minutes."]}}